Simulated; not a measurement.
{"formula": "MnFeCoGa", "space_group": "F-43m", "property": "magnetic ground state among collinear orders", "method": {"name": "r²SCAN", "program": "dft", "known_error": "On metals of V to Ni other than oxides and halides in our tests, it told rightly whether a magnet has a net moment or is an antiferromagnet in 82 of 96, made strong magnets' net moments 14% too large on average, and gave moments to 13 of 22 that have no magnetic order. Its competing phases and elements may have used any of our builds. Put on one zero, their energies agreed within 0.13 meV per atom in nine of ten, but about one magnetic run in fifty ended in another state."}, "notes": ["The moments are spins alone, and a site's is that within a sphere whose radius is about 0.4 of its atom's shortest bond.", "r²SCAN puts the magnetic metals Cr, Fe and Co too low in energy beside many of their compounds, so one that has been made can seem unstable, most of all where that element is among its competing phases.", "Plain r²SCAN's moments in the antiferromagnetic metals that we tested were about right where the measured ones are large, but 1 to 2 μB too high where those are about 2 μB or less. Plain r²SCAN also gives moments, small or large, to many metals that have no magnetic order."], "caution": "Some of these results are doubtful; see the notes after them.", "structure": {"cell": {"a": 5.79}, "sites": [["Mn", "4a", 0, 0, 0], ["Fe", "4c", 0.25, 0.25, 0.25], ["Co", "4d", 0.75, 0.75, 0.75], ["Ga", "4b", 0.5, 0.5, 0.5]], "relaxed_in": "r²SCAN", "starting_structure": "a calculated one from the Materials Project"}, "values": {"magnetic_order": "antiferromagnetic", "kind_of_order_is_decided_in_this_method": false, "net_moment_μB_per_formula_unit": 0.0, "site_moments_μB": {"Mn": [3.17, -3.17], "Fe": [2.44, -2.44], "Co": [1.39, -1.39]}, "list_of_orders_from_another_structure_or_filling": [{"order": "Fe opposed to Mn and Co (spins opposed in all of the Fe–Mn pairs at 2.50 Å, none of the Co–Mn pairs at 2.50 Å and all of the Co–Fe pairs at 2.89 Å) (1.8 μB on Fe)", "energy_meV_per_magnetic_atom": -51}, {"order": "the ground state's order (spins opposed in 3/4 of the Fe–Mn pairs at 2.50 Å, 1/4 of the Co–Mn pairs at 2.50 Å and half of the Co–Fe pairs at 2.89 Å)", "energy_meV_per_magnetic_atom": -46}, {"order": "spins opposed in half of the Fe–Mn pairs at 2.50 Å, half of the Co–Mn pairs at 2.50 Å and 1/3 of the Co–Fe pairs at 2.89 Å", "energy_meV_per_magnetic_atom": -31}, {"order": "parallel spins", "energy_meV_per_magnetic_atom": 0}, {"order": "Co opposed to Mn and Fe (spins opposed in none of the Fe–Mn pairs at 2.50 Å, all of the Co–Mn pairs at 2.50 Å and all of the Co–Fe pairs at 2.89 Å) (1.2 μB on Fe)", "energy_meV_per_magnetic_atom": 131}]}, "measured": ["Measured: saturation moment per atom 0.8 μB (5 K, SQUID magnetometry).", "Measured: saturation moment per atom 0.8025 μB (5 K, SQUID magnetometry)."], "ground_state": {"method": "r²SCAN", "program": "dft", "energy_above_hull_meV_per_atom": 161}, "notes_on_the_results": {"notes": ["By their coarse meshes of k-points, the list's energies can be several meV off.", "The runs in the list of orders had another structure, spin state or filling of the orbitals than the ground state, so their energies don't measure the coupling of its spins.", "The magnetic order is undecided, since the lowest states are too close to rank with confidence. One of them has a net moment of 2.9 μB per formula unit, and the values are for another. Spins are opposed in 1/4 of the Co–Mn pairs at 2.51 Å and in 3/4 of the Fe–Mn pairs at 2.51 Å.", "This is the lowest state found from 11 collinear starts. The list's distances and energies, per Mn or Fe or Co atom, are from rougher runs with fewer k-points, on the structure to which parallel spins first relaxed. With the two compared states relaxed and with the full k-points, this state lies 25 meV per Mn or Fe or Co atom below parallel spins. The order that is lowest in the list ends 0.4 meV per Mn or Fe or Co atom above this one. It seems to lack the change of structure that this one has. So that difference may be no coupling of the spins, and the pattern of the opposed spins is in doubt. The list leaves out further states, from −16.2 up.", "Parallel spins gain 27 meV per Mn or Fe or Co atom by a distortion that changes the crystal's symmetry, to which an opposed order led, and the comparison allows for that.", "In its magnetic order, a distortion shifts atoms by up to 0.05 Å, which is averaged out in the structure that is given."]}}